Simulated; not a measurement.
{"formula": "GeSi7", "space_group": "P-43m", "property": "large polarons", "method": {"name": "r²SCAN, by Fröhlich's model and Feynman's solution of it, from the band masses, the Born charges and the vibrations at Γ", "program": "dft", "known_error": "In our tests on six simple semiconductors and halides, the electrons' coupling lay within 20% of the value that follows from measurements in five (listed by Devreese, arXiv:cond-mat/0004497) and was half of it in CuCl (whose measured phonon we took from memory), and holes, edges of d or f bands and compounds of Pb, Bi or Po weren't tested."}, "notes": ["Masses are in electron masses, at the polar phonons' energy from each band edge, and α is the Fröhlich coupling. The model leaves out short-range forces, which can trap a carrier whatever its α."], "caution": "Some of these results are doubtful; see the notes after them.", "values": {"electron_frohlich_coupling": 0.0, "electron_polaron_binding_meV": 0.005, "electron_polaron_mass_m_e": 0.31, "hole_frohlich_coupling": 0.0, "hole_polaron_binding_meV": 0.005, "hole_polaron_mass_m_e": 0.32, "mean_longitudinal_polar_phonon_meV": 30}, "structure": {"cell": {"a": 5.469}, "sites": [["Ge", "1a", 0, 0, 0], ["Si", "3c", 0, 0.5, 0.5], ["Si", "4e", 0.2524, 0.2524, 0.2524]], "relaxed_in": "r²SCAN", "starting_structure": "a calculated one from the Materials Project"}, "ground_state": {"method": "r²SCAN", "program": "dft", "energy_above_hull_meV_per_atom": 4, "magnetic_order": "none"}, "notes_on_the_results": {"notes": ["ε∞ is 12.05 and ε₀ is 12.0, and 1/ε∞ − 1/ε₀, as a mean over directions, is 0.0000128. The longitudinal polar modes that screen most lie between 16 and 63 meV. One mean stands for them only roughly.", "Electrons, at Γ: the conductivity mass is 0.31, and α uses ⟨√m⟩² = 0.31. Summed over the polar modes, α is 0.00, and with a mean phonon of 30 meV the length √(ħ/2mω) is 20.1 Å. The polaron is bound by 0.0048 meV, and its mass is 0.31.", "Holes, at Γ: the conductivity mass is 0.32, and α uses ⟨√m⟩² = 0.36, over 3 bands. Summed over the polar modes, α is 0.00, and with a mean phonon of 30 meV the length √(ħ/2mω) is 18.7 Å. The polaron is bound by 0.0052 meV, and its mass is 0.32. With the band's anisotropy, the coupling is taken to add to the polaron's mass as α = 0.00 would in a round band. By direction and band, the masses run from about 0.091 to 1.9 or more, so one mass stands for them only roughly.", "With so narrow a calculated gap, ε∞ and a light band's mass can be far off, and the polarons' values with them.", "The remaining notes are on the crystal's structure and ground state.", "At its size, the gap in r²SCAN is typically 20 to 40% too narrow, by our tests, and can be under half the real one."]}, "run_times": {"this_property": ["r²SCAN DFPT Γ-point phonons, permittivity and Born charges with their ground state (8 atoms, 256 k-points, 256-point k-mesh for the field's response in a reduced basis): 41 s on 16 vCPUs (AMD EPYC).", "r²SCAN single point with band energies (8 atoms, 128 k-points, bands at 49 k-points): 6 s on 4 vCPUs (AMD EPYC).", "Together these used 11 vCPU-minutes."]}}